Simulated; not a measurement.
{"formula": "Ga4SiO8", "space_group": "C2/m", "property": "point defect", "of": {"defect": "Ga vacancy", "site": ["Ga", "4i", 0.461, 0, 0.2774]}, "method": {"name": "HSE06 supercell at one k-point, with the atoms held where r²SCAN left them after a search in PBEsol, and corrected for its size", "program": "VASP 6.6.1, with our DFT code for the band gap and the permittivities, and pydefect 0.10.1 for the correction", "known_error": "This sort of defect wasn't checked systematically, but donors' levels deeper than 0.1 eV were 0.3 eV from measured ones on average, and anion vacancies' 0.5 eV; it binds localised holes less deeply than our study in r²SCAN, by up to 2 eV in the widest gaps."}, "notes": ["VASP then ran HSE06 on six of the defect's structures and on the perfect cell, with the atoms held. Those are the states that were stable in r²SCAN or might become so, and the hybrid hasn't tested any other charge. The valence-band top is the perfect cell's highest level, moved by r²SCAN's step from its k-point to the true top, and the gap of 4.6 eV is HSE06's by our DFT code.", "At a charge of −1 or above, the vacancy's holes can bond the anions around it in many ways. So further starting structures brought those anions together, or moved one towards the empty site. The most promising new structures, if any, were also relaxed in r²SCAN, and count where it finds them clearly lower. A still lower one isn't ruled out.", "Each charge's spin was chosen at a k-point that splits degenerate levels, and in PBEsol unless another came close there, so a higher one may be the true one. Only the nearest neighbours are listed, so longer bonds may be left out.", "The remaining notes are on the crystal's structure and ground state.", "The gap in r²SCAN is typically 20 to 30% too narrow, by our tests."], "caution": "Some of these results are doubtful; see the notes after them.", "structure": {"cell": {"a": 12.291, "b": 2.942, "c": 9.311, "beta": 126.2}, "sites": [["Ga", "4i", 0.2435, 0, 0.6434], ["Ga", "4i", 0.461, 0, 0.2774], ["Si", "2a", 0, 0, 0], ["O", "4i", 0.1156, 0, 0.7031], ["O", "4i", 0.1523, 0, 0.2066], ["O", "4i", 0.3544, 0, 0.5367], ["O", "4i", 0.4447, 0, 0.0681]], "relaxed_in": "r²SCAN", "starting_structure": "a calculated one from the Alexandria database"}, "values": {"host_band_gap_eV": 4.59, "stable_charges": null, "transition_levels": [{"charges": "+3/+2", "above_valence_band_eV": null, "below_conduction_band_eV": null}, {"charges": "+2/+1", "above_valence_band_eV": null, "below_conduction_band_eV": null}, {"charges": "+1/0", "above_valence_band_eV": null, "below_conduction_band_eV": null}, {"charges": "0/-2", "above_valence_band_eV": null, "below_conduction_band_eV": null}, {"charges": "-2/-3", "above_valence_band_eV": 2.34, "below_conduction_band_eV": 2.26}]}, "ground_state": {"method": "r²SCAN", "program": "our DFT code", "energy_above_hull_meV_per_atom": 65, "magnetic_order": "none"}, "notes_on_the_results": {"notes": ["Charges from +3 to −3 were calculated, in a supercell of 78 atoms whose images lie 9.6 Å apart. There, at one mean-value k-point, away from Γ, VASP relaxed 42 defect structures with PBEsol, and then, with r²SCAN, the best at each charge that the defect held. A relaxation stops, often at its first step in the second functional, once it is predicted to gain under 4 meV more in the first or 8 meV in the second, and that gain is counted. One that runs out of steps may have up to 50 meV left. The size correction (after Kumagai and Oba) uses a static permittivity of 8.8 to 12.5 by axis. Of two sites it is on the one that is lowest at a charge of −3, by 1.66 eV in PBEsol. Its other charges were started only there, and on another site its levels may differ.", "As the Fermi level rises through the gap, the defect's charge seems to go from +3 to +2, then +1, then 0, then −2, then −3. (+3/+2) isn't settled, and came out 0.58 eV above the valence-band top and 4.01 eV below the conduction-band bottom. (+2/+1) isn't settled, and came out 0.93 eV above the valence-band top and 3.66 eV below the conduction-band bottom. (+1/0) isn't settled, and came out 1.37 eV above the valence-band top and 3.22 eV below the conduction-band bottom. (0/−2) isn't settled: at a charge of −1, a further hole may well be held like the one before it, but this method can't show by how much. Whatever that state's energy, the charges 0 and −2 cross 1.72 eV above the valence-band top and 2.88 eV below the conduction-band bottom. The charge of 0 may not be stable at all, since the state at a charge of −1 may lie lower. (−2/−3) lies 2.34 eV above the valence-band top and 2.26 eV below the conduction-band bottom.", "Counting from the valence-band top, the study from r²SCAN's energies, in the same gap, has (+3/+2) at 0.21 eV; (+2/+1) at 0.93 eV; (+1/−2) unsettled at 1.40 eV; (−2/−3) at 2.89 eV. That study's energy at a charge of −2 isn't plain r²SCAN's, whose self-interaction tends to spread a carrier. The trapped hole's energy is taken from its orbital, as calculated in the same structure without that carrier. Not all of that study's levels are settled.", "At a charge of −3, one Ga atom nearby moves 1.8 Å, to lie between two empty sites, and then has 6 O at 1.94 to 2.03 Å. At a charge of −2, with one unpaired electron and 80% of the atoms' spin on one O, one Ga atom nearby moves 1.8 Å, to lie between two empty sites, and then has 6 O at 1.94 to 2.04 Å. At a charge of 0, with one unpaired electron and 74% of the atoms' spin on one O, one O atom nearby moves 1.9 Å, and then has 1 O at 1.38 Å. At a charge of +1, with two unpaired electrons and 77% of the atoms' spin on two O, one O atom nearby moves 1.7 Å, into the empty site, and then has 1 O at 1.32 Å. At a charge of +2, with one unpaired electron and 75% of the atoms' spin on two O, one O atom nearby moves 1.9 Å, into the empty site, and then has 2 O at 1.43 Å.", "At a charge of +3, HSE06 leaves a force of 1.3 eV/Å, net of any in the perfect cell, on an atom, so that state might gain up to some tenths of an eV by relaxing. With self-interaction taken out, the study in r²SCAN traps a hole 2.89 eV from the valence-band top, at a charge of −2. Methods can differ by half an eV or more on such a carrier, even on one structure.", "HSE06 often makes so wide a gap too narrow, by a few tenths of an eV or, in the widest, by over 2 eV, so levels may lie further from one edge or both than is given, and one just inside the true gap may be missed."]}, "run_times": {"this_property": ["Our DFT code, r²SCAN single point (13 atoms, 81 k-points): 6 s on 4 vCPUs (AMD EPYC).", "Our DFT code, HSE06 single point with band energies (13 atoms, 48 k-points, bands at 1 k-point): 34 s on 16 vCPUs (AMD EPYC).", "Our DFT code, r²SCAN single point with band energies (13 atoms, 144 k-points, bands at 4 k-points): 9 s on 4 vCPUs (AMD EPYC).", "Our DFT code, r²SCAN DFPT Γ-point phonons, permittivity and Born charges with their ground state (13 atoms, 81 k-points, further k-points of its own for the field's response): 24 s on 16 vCPUs (AMD EPYC).", "pydefect, finite-size charge corrections, 61 runs: 2 to 3 s each on 4 vCPUs (AMD EPYC), summing to 2.5 min.", "Its runs, timed or not, include those on the perfect crystal, and the semilocal search for the defect's structures."]}}